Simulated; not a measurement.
{"formula": "BaPr2In2O7", "space_group": "P4_2/mnm", "property": "relaxed structure and formation energy", "method": {"name": "r²SCAN", "program": "our DFT code", "known_error": "On compounds of trivalent lanthanides with 4f in the core in our tests, it missed measured volumes by 1.5% and five formation enthalpies by 0.1 eV per atom on average. Its competing phases and elements may have used any of our builds. Put on one zero, their energies agreed within 0.13 meV per atom in nine of ten, but about one magnetic run in fifty ended in another state."}, "notes": ["A learned potential took the relaxation's first steps, and DFT finished it. No distortion of lower symmetry was looked for, except any that an order of spins or orbitals brings, so the crystal may be unstable against one.", "The hull is built from a list of measured and predicted phases of these elements, in the same method. Most of those were relaxed by a learned potential and then loosely by DFT, which in a few left the potential's cell as it was.", "A label such as O1 counts that element's sites, in the structure's order.", "The formation energy is relative to bcc Ba, double hcp Pr, tetragonal In and O₂ molecules.", "Our list of phases has no other structure of this formula, so none was compared.", "Pr is calculated as trivalent, with its 4f electrons held in the core, so their moment and levels are left out. Its PAW file is pslibrary's, regenerated with an added f projector that was set by agreement with VASP.", "Holding 4f in the core leaves false steps in formation energy from one lanthanide to the next. In our tests against measurement, and relative to La₂O₃, the sesquioxides in plain r²SCAN are bound too weakly by 0.4 eV for each Pr, 0.25 for Nd and 0.1 for Sm, and too strongly by up to 0.1 for Tb to Er and 0.2 for Tm. Gd's and Lu's, with 4f in the valence, are 0.15 and 0.2 too weak on that scale. The steps are smaller in alloys. The energy above the hull mostly cancels these steps. A frozen 4f shell overstates the lanthanides' contraction. In our r²SCAN tests against measured cells, insulators' volumes were typically 2% too large with Pr or Nd and 1 to 2% too small with Dy to Tm, against 0.5% too large with Y, La or Lu. Pr's filled 4f level can really lie above the anions' bands, and narrow the gap greatly. Pr₂O₃'s measured optical gap is 3.9 eV (quoted by Boust et al., arXiv:2110.00400), while in our test HSE06 gave 5.3 with Pr's 4f shell frozen.", "The gap in r²SCAN is usually too narrow, unless a real 4f level lies inside it."], "structure": {"cell": {"a": 5.926, "c": 20.67}, "sites": [["Ba", "4f", 0.241, 0.241, 0], ["Pr", "8j", 0.2237, 0.2237, 0.1847], ["In", "8j", 0.2417, 0.2417, 0.398], ["O", "4e", 0, 0, 0.0913], ["O", "4e", 0, 0, 0.366], ["O", "4g", 0.2971, 0.7029, 0], ["O", "8h", 0, 0.5, 0.1153], ["O", "8j", 0.3165, 0.3165, 0.2898]], "relaxed_in": "r²SCAN", "before_relaxation": {"source": "a calculated one from the Materials Project", "space_group": "P4_2/mnm", "cell": {"a": 5.991, "c": 20.849}, "sites": [["Ba", "4f", 0.2384, 0.2384, 0], ["Pr", "8j", 0.2213, 0.2213, 0.1856], ["In", "8j", 0.2402, 0.2402, 0.3971], ["O", "4e", 0, 0, 0.0911], ["O", "4e", 0, 0, 0.3632], ["O", "4g", 0.2976, 0.7024, 0], ["O", "8h", 0, 0.5, 0.1176], ["O", "8j", 0.319, 0.319, 0.2889]]}}, "values": {"formation_energy_eV_per_atom": -2.764, "energy_above_hull_meV_per_atom": 0, "band_gap_eV": 3.21, "gap_is_direct": true, "least_direct_gap_eV": 3.21, "density_g_per_cm3": 6.96, "volume_Å3_per_atom": 15.12, "magnetic_order_without_4f_moments": "none", "dimensions_of_bonding": 3, "is_polar": false, "nearest_neighbours_Å": {"In–O": 2.11, "Pr–O": 2.31, "Ba–O": 2.76}, "neighbours": {"Ba": "10 O (4 at 2.76, 4 at 3.17 and 2 at 3.21 Å) [2 more O at 3.52 Å]", "Pr": "7 O at 2.31 to 2.69 Å [2 more O at 3.56 Å]", "In": "6 O at 2.11 to 2.32 Å [InO₆ octahedron, angles 80 to 99°]", "O1": "2 In at 2.18 Å (168° apart), 2 Pr at 2.69 Å and 2 Ba at 2.76 Å", "O2": "2 In at 2.13 Å (144° apart) and 2 Pr at 2.54 Å", "O3": "2 In at 2.13 Å (162° apart) and 4 Ba (2 at 2.76 and 2 at 3.21 Å)", "O4": "2 In at 2.11 Å (165° apart), 2 Pr at 2.55 Å and 2 Ba at 3.17 Å", "O5": "3 Pr (1 at 2.31 and 2 at 2.48 Å) and 1 In at 2.32 Å"}, "shortest_distances_of_other_pairs_Å": {"Pr–In": 3.33, "Ba–In": 3.63, "Pr–Pr": 3.75, "Ba–Pr": 3.82}, "lowest_mixture_of_other_formulas": [{"formula": "PrInO3", "space_group": "Pnma", "share_of_atoms": 0.556, "formation_energy_eV_per_atom": -2.731, "structure_is_from": "the Materials Project"}, {"formula": "Ba3In2O6", "space_group": "I4/mmm", "share_of_atoms": 0.306, "formation_energy_eV_per_atom": -2.413, "structure_is_from": "the Materials Project"}, {"formula": "Pr2O3", "space_group": "Ia-3", "share_of_atoms": 0.139, "formation_energy_eV_per_atom": -3.548, "structure_is_from": "the Materials Project"}], "energy_above_that_mixture_meV_per_atom": -16}, "notes_on_the_results": {"notes": ["Through its 10 O, Ba shares faces with 3 Ba, 2 Pr and 4 In, edges with 1 Ba and 4 In, and corners with 4 Ba and 6 Pr. Through its 7 O, Pr shares faces with 1 Ba, 1 Pr and 2 In, edges with 2 In, and corners with 3 Ba, 7 Pr and 1 In. Through its 6 O, In shares faces with 2 Ba and 2 Pr, edges with 2 Ba and 2 Pr, and corners with 1 Pr and 5 In (In–O–In 144 to 168°).", "The relaxed crystal is itself among the listed phases, one from the Materials Project, and the Materials Project or the COD lists a sample in its space group.", "No moments survive from a start with parallel spins.", "The band gap is direct, at Γ."]}, "run_times": {"relaxation_and_ground_state": ["The learned potential PET-OMat, first guess at the structure, which DFT may not use (48 atoms): 9 s on 4 vCPUs (AMD EPYC).", "Our DFT code, r²SCAN single point, 2 runs (48 atoms): 16 s (50 k-points) and 19 s (16 k-points, spin-polarised) on 16 vCPUs (AMD EPYC).", "Our DFT code, r²SCAN relaxation (48 atoms, 16 k-points, 7 steps): 18 s on 16 vCPUs (AMD EPYC).", "Our DFT code, r²SCAN single point with band energies, 2 runs (48 atoms, 16 k-points): 14 s (bands at 7 k-points) and 25 s (bands at 29 k-points) on 16 vCPUs (AMD EPYC).", "Together these used 25 vCPU-minutes."]}}